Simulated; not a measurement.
{"formula": "CrV3S8", "space_group": "P-6m2", "property": "band gap", "method": {"name": "HSE06, without phonons or spin–orbit coupling", "program": "dft", "known_error": "In our tests HSE06 left no gap in two magnets that are measured to have one of about 1 eV or more."}, "notes": ["The calculation keeps the crystal's symmetry, so it could miss a gap that needs orbitals or charges to order, or atoms to pair.", "The remaining notes are on the crystal's structure and ground state.", "r²SCAN+rVV10 can give a metal moments that are too large, or that the real one lacks, and can choose the wrong order."], "caution": "The crystal's structure or ground state is in some doubt; see the notes after the results.", "values": {"band_gap_eV": 0.0}, "structure": {"cell": {"a": 3.141, "c": 24.207}, "sites": [["Cr", "1a", 0, 0, 0], ["V", "1d", "1/3", "2/3", 0.5], ["V", "2g", 0, 0, 0.2484], ["S", "2g", 0, 0, 0.4385], ["S", "2h", "1/3", "2/3", 0.059], ["S", "2i", "2/3", "1/3", 0.187], ["S", "2i", "2/3", "1/3", 0.3099]], "relaxed_in": "r²SCAN+rVV10", "starting_structure": "a calculated one, made by putting other elements into a structure from the Materials Project or the Crystallography Open Database and relaxing it with the learned potential PET-OMat"}, "ground_state": {"method": "r²SCAN+rVV10", "program": "dft", "energy_above_hull_meV_per_atom": 76, "band_gap_eV": 0.0, "magnetic_order": "ferromagnetic", "kind_of_order_is_decided_in_this_method": false}, "notes_on_the_results": {"notes": ["It isn't counted as a half-metal in HSE06: the minority spin has a gap of 0.90 eV, but the Fermi level lies at or beyond its upper edge.", "The remaining notes are on the crystal's structure and ground state.", "The magnetic order is undecided, since the lowest states are too close to rank with confidence.", "The ground state's bands, in r²SCAN+rVV10, touch or overlap only slightly, and that functional can close a real gap."]}, "run_times": {"this_property": ["HSE06 single point with band energies (12 atoms, 162 k-points, bands at 5 k-points, spin-polarised): 9.2 min on 16 vCPUs (AMD EPYC).", "HSE06 single point with band energies (12 atoms, 162 k-points, bands at 5 k-points, spin-polarised): 3.3 min on 32 vCPUs (AMD EPYC).", "PBEsol+U single point, 6 runs (12 atoms, 25 k-points, spin-polarised): 13 to 30 s each on 4 vCPUs (AMD EPYC), summing to 1.8 min.", "PBEsol+U search for the lowest filling of the orbitals (12 atoms, 25 k-points, spin-polarised, light settings): 2.3 min on 4 vCPUs (AMD EPYC).", "PBEsol+U single point (12 atoms, 25 k-points, spin-polarised): 7 s on 4 vCPUs (AMD EPYC).", "Together these used 4.5 vCPU-hours."]}}